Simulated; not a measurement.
{"material": "amorphous Hf₆₂Ti₃₈ oxide", "nominal_atomic_percent": {"Hf": 20.67, "O": 66.67, "Ti": 12.67}, "how_its_cells_were_made": "The learned potential PET-MAD-S 1.6 cooled 6 melts of about 102 atoms (starting temperature 4000 to 4500 K) at 87 to 98 K/ps, with its pressure corrected to DFT's, to 45% of their starting temperature, and then to 300 K in a few ps. VASP, in r²SCAN+rVV10 without spin, then relaxed each glass's atoms and volume at 0 K. Springs kept the hot anions from pairing. So fast a quench leaves more disorder than a real glass has, and the composition may really crystallise or unmix.", "cell": "Number 3 of 6. One cell's values scatter about the glass's.", "atoms_in_the_cell": {"Hf": 21, "O": 68, "Ti": 13}, "structure": {"method": "A learned potential's quench, last relaxed in r²SCAN+rVV10 by our DFT code.", "cubic_cell_side_angstrom": 10.617, "positions_angstrom": {"Hf": [[7.76, 1.28, 1.94], [2.45, 8.6, 10.26], [9.65, 6.92, 1.9], [5.03, 9.74, 4.64], [9.64, 9.75, 0.22], [6.12, 5.22, 5.33], [10.0, 6.78, 5.37], [2.79, 5.02, 4.37], [3.9, 2.5, 6.46], [1.63, 8.72, 2.94], [8.53, 9.48, 3.81], [8.76, 1.34, 8.79], [1.38, 0.71, 8.39], [5.1, 9.6, 1.38], [5.62, 3.87, 8.86], [3.15, 1.95, 0.28], [0.48, 3.92, 6.49], [5.33, 4.02, 1.82], [8.17, 5.77, 7.86], [0.82, 2.23, 3.0], [7.53, 8.79, 7.03]], "O": [[6.52, 5.3, 3.23], [1.48, 4.15, 2.95], [3.7, 2.78, 2.13], [6.73, 10.24, 2.51], [5.72, 5.9, 0.94], [9.27, 10.37, 2.06], [4.58, 3.64, 4.71], [4.75, 5.88, 9.15], [7.66, 3.67, 4.69], [2.73, 9.5, 4.67], [4.27, 6.1, 5.44], [3.21, 8.8, 1.54], [2.49, 7.16, 4.02], [4.63, 3.5, 10.6], [9.2, 8.88, 5.66], [7.3, 3.38, 1.3], [4.89, 1.84, 8.27], [2.68, 0.97, 6.8], [1.02, 5.6, 5.35], [2.07, 2.42, 9.25], [1.58, 1.48, 1.37], [9.4, 5.6, 3.7], [7.0, 7.45, 8.48], [3.71, 5.34, 2.43], [7.94, 7.7, 2.89], [9.4, 4.98, 6.4], [2.93, 0.08, 9.65], [8.02, 0.55, 10.61], [1.0, 8.05, 6.07], [2.82, 7.03, 7.58], [3.92, 4.12, 7.75], [0.4, 0.03, 6.65], [4.45, 8.69, 6.23], [0.66, 0.01, 3.68], [6.05, 2.23, 2.87], [8.18, 1.61, 6.85], [6.89, 9.44, 5.19], [0.88, 9.16, 0.93], [2.33, 3.63, 5.86], [1.67, 4.07, 0.3], [8.27, 0.87, 4.1], [2.5, 6.54, 10.3], [10.48, 0.54, 9.66], [9.46, 7.33, 7.45], [6.6, 4.49, 7.13], [9.18, 7.85, 0.25], [10.32, 8.12, 3.53], [5.19, 8.18, 3.19], [1.06, 6.72, 1.88], [4.56, 8.74, 9.88], [10.49, 2.48, 5.12], [6.44, 8.18, 0.8], [1.13, 9.09, 8.7], [8.9, 9.82, 8.2], [9.71, 2.78, 10.47], [7.41, 2.83, 9.24], [5.06, 0.69, 0.22], [2.44, 1.72, 4.26], [4.93, 1.06, 5.29], [6.27, 10.09, 8.1], [9.37, 2.71, 2.69], [7.37, 6.72, 5.94], [10.55, 2.47, 7.98], [1.29, 4.78, 8.21], [9.57, 4.89, 9.18], [8.89, 5.2, 1.3], [4.26, 0.12, 2.93], [7.09, 5.27, 9.61]], "Ti": [[1.64, 0.28, 5.19], [8.37, 4.05, 10.43], [10.53, 8.92, 7.31], [2.18, 5.41, 1.39], [2.95, 5.64, 8.6], [0.49, 3.62, 9.52], [5.93, 7.01, 9.95], [6.3, 7.05, 2.35], [8.63, 2.18, 5.26], [4.93, 0.1, 9.02], [8.39, 4.28, 2.99], [3.01, 7.68, 5.81], [4.42, 1.83, 3.57]]}}, "density": {"method": "The volume that VASP's r²SCAN+rVV10 gave after the learned potential's quench.", "known_error": "It was 4% from the measured density (root mean square) in 45 oxide glasses and dense films.", "g_per_cm3": 7.57}, "thermal_conductivity": {"method": "Calculated by the harmonic theory of Allen and Feldman, in r²SCAN+rVV10 without spin, by our plane-wave PAW DFT code. That relaxed the cell's atoms again at its volume, to 0.003 eV/Å, and found its force constants by perturbation theory, at 500 eV and Γ. They were interpolated to 4×4×4 wavevectors, with the long-ranged forces of the Born charges. A mode's diffusivity sums its couplings to the others by the heat flux, and we gave that sum's delta function a Gaussian's standard deviation of 1.2 meV, which is four spacings of the lower half of the modes. The modes have Bose–Einstein statistics, and the structure is frozen at every temperature. Anharmonicity, the long free paths of sound waves, any electrons' heat and a film's interfaces are left out.", "known_error": "It usually reads low, and it failed its check on films. For about 55 bulk oxide glasses at room temperature, it gave a median 0.8 of the measured value, and 0.65 to 1.1 for eight in ten. About a quarter of those were measured as diffusivities, which we multiplied by our own heat capacities. For 19 oxide and nitride films the median was 0.8 too, but that range was 0.5 to 1.6, and it predicted the changes between one laboratory's films no better than assuming none. In–Zn and In–Ga–Zn oxides read 0.45 to 0.75, and no oxide of Hf or Zr could be checked. Other temperatures are nearly unchecked, and the cold values can be much lower still, as Si₃N₄'s was at 100 K.", "at_300_k_w_per_m_k": 0.886, "along_x_y_and_z_at_300_k_w_per_m_k": [0.877, 0.896, 0.885], "by_temperature_w_per_m_k": {"100 K": 0.396, "150 K": 0.571, "200 K": 0.709, "250 K": 0.811, "300 K": 0.886, "400 K": 0.982, "500 K": 1.04, "600 K": 1.07}}, "dielectric_response": {"method": "Perturbation theory in r²SCAN+rVV10 by our DFT code, on a shifted 2×2×2 mesh, with the ions' part from the harmonic modes at Γ. One soft mode can dominate that part in a cell.", "known_error": "These weren't themselves checked against measurements. In 356 oxide cells both constants were a median 2% above those of a method in VASP, whose static constant erred by about 25% against measured oxides. That one was 1.6 to 1.8 times too high for five of nine films with much La or Zr, and only 0.4 to 0.6 of the four highest measured constants, those of Nb₂O₅, SrTa₂O₆, LaLuO₃ and a bismuth borate.", "electronic_dielectric_constant": 4.86, "static_dielectric_constant": 30.1, "mean_born_charges_e": {"Hf": 5.22, "O": -2.56, "Ti": 4.98}}, "run_times": ["r²SCAN+rVV10 relaxation, perturbation theory with a field and Allen–Feldman sums in our DFT code (102 atoms): 834 s on 16 vCPUs (AMD EPYC)."]}